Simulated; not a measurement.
{"formula": "ScPd3In2", "space_group": "P-3m1", "property": "plasma frequency and Fermi velocity", "method": {"name": "r²SCAN", "program": "The DFT code and BoltzTraP2 26.3.1", "known_error": "In our tests on 28 metals, its plasma frequencies missed the measured ones by 13% in the median and were mostly too high, most of all in the magnets Fe and FeSn, at 1.7 and 2.6 times the measured."}, "notes": ["BoltzTraP2 interpolated the bands from 303 irreducible k-points. The sums over the Fermi surface are at 300 K, without spin–orbit coupling. The plasma frequency is Drude's, unscreened. All electrons are taken to have one mean free path λ, which isn't calculated. Correlations that make electrons heavier are left out."], "values": {"plasma_frequency_eV": 5.02, "rms_fermi_velocity_1e5_m_per_s": 6.28, "resistivity_times_mean_free_path_1e-16_ohm_m2": 12.8, "lowest_plasma_frequency_eV": 4.38, "highest_plasma_frequency_eV": 5.31, "resistivity_times_mean_free_path_along_best_axis_1e-16_ohm_m2": 11.6, "resistivity_times_mean_free_path_along_worst_axis_1e-16_ohm_m2": 16.0}, "structure": {"cell": {"a": 4.624, "c": 11.298}, "sites": [["Sc", "2d", "1/3", "2/3", 0.1659], ["Pd", "2c", 0, 0, 0.2528], ["Pd", "2d", "1/3", "2/3", 0.4168], ["Pd", "2d", "1/3", "2/3", 0.9164], ["In", "1a", 0, 0, 0], ["In", "1b", 0, 0, 0.5], ["In", "2d", "1/3", "2/3", 0.6703]], "relaxed_in": "r²SCAN", "starting_structure": "a calculated one from the Alexandria database"}, "ground_state": {"method": "r²SCAN", "program": "dft", "energy_above_hull_meV_per_atom": 4, "magnetic_order": "none"}, "notes_on_the_results": {"notes": ["The plasma frequency is 5.31 eV in the ab plane and 4.38 along c, with a root mean square of 5.02. On their own k-mesh, these sums have 0.43 states per eV and atom at the Fermi level.", "The resistivity times λ is 11.6 × 10⁻¹⁶ Ω m² in the ab plane and 16.0 along c, with a harmonic mean of 12.8."]}, "run_times": {"this_property": ["r²SCAN single point with band energies (12 atoms, 243 k-points, bands at 50 k-points): 23 s on 4 vCPUs (AMD EPYC).", "r²SCAN single point with band energies, 4 runs (12 atoms, 243 k-points): from 10 s (bands at 303 k-points) to 22 s (bands at 320 k-points) on 16 vCPUs (AMD EPYC), summing to 58 s.", "BoltzTraP2, band interpolation and Boltzmann transport, 3 runs (12 atoms, 7 bands): from 4 s (50 irreducible k-points) to 6 s (303 irreducible k-points) on 4 vCPUs, summing to 15 s.", "Together these used 18 vCPU-minutes."]}}